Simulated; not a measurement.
{"material": "Pnma PdGe(011) on Imm2 Cu₂GeTe₃(010)", "family": "joints between two conductors", "design": {"substrate": "Cu2GeTe3", "film": "PdGe", "fit": 1}, "method": "One abrupt interface between two stoichiometric slabs in vacuum, at 0 K, with the film strained to the substrate. Indices are on the axes of each space group's standard setting. Each crystal was relaxed beforehand in r²SCAN+rVV10 in VASP. The learned potential PET-MAD ranked its faces and endings, and with D3 chose the arrangement, and but for magnetic metals and some other magnets set the film's thinning and inner displacements and each slab's far face, which DFT holds as they are. r²SCAN+rVV10 in our DFT code (PAW, 480 eV, dipole correction) relaxed up to 6 Å on each side of the interface, and the same atoms of each slab alone, for up to three pairs of endings. The values are those of the pair with the highest work of separation less the cost of its two cuts, which is the potential's less what the bare slabs gain in DFT.", "check_against_measurements": {"summary": "The works were compared with published values for 30 pairs. The 6 pairs of solid elements, whose values rest on estimated surface energies, were 0.27 J/m² off (root mean square), but the 24 of a metal on a carbide, nitride or boride, mostly measured as liquid drops and then raised by 28% (the median by which the solid metals' calculated surface energies exceed their liquids' measured surface tensions), were 1.3 J/m² too high on average, and their differences hardly beat predicting none (1.15 against 1.26 J/m²). The work functions of 41 faces, nearly all of elements, were 0.31 eV off, and 0.11 eV too low on average. Works between other compounds, and the distance, are unchecked. About a fifth of the library was added after this comparison: most of its magnets, ordered alloys and semimetals, every crystal of over 24 atoms, and those with Pr, Nd or a noble gas.", "properties": {"work of separation": {"bar": "missed, with an error in a change of 1.18 J/m², against a bar of 0.45 and 1.44 for predicting no change", "least_change_taken_as_resolved": "1.45 J/m²"}, "contact potential": {"bar": "missed, with an error in a change of 0.41 eV, against a bar of 0.30 and 0.82 for predicting no change", "least_change_taken_as_resolved": "0.45 eV"}}}, "warnings": ["Nothing tests how far the two crystals would react in time, or whether this interface could be grown. Other faces, endings or oxygen contents can give very different values."], "substrate": {"formula": "Cu2GeTe3", "space_group": "Imm2", "lattice_lengths_A": [4.28, 12.592, 5.886], "face": "(010)", "cells_in_the_ending": 1, "outer_planes_before_relaxing": "CuTe, GeTe at 2.2 Å", "on_the_relaxed_bare_face": "each element's outermost atom lies at a depth of 0.0 Å for Te, 0.7 Å for Cu and 2.2 Å for Ge", "bare_work_function_eV": 4.66}, "film": {"formula": "PdGe", "space_group": "Pnma", "lattice_lengths_A": [5.766, 3.518, 6.301], "face": "(011)", "cells_in_the_ending": 1, "outer_planes_before_relaxing": "Ge₂, Pd₂ at 0.8 Å, Pd₂ at 1.2 Å, Ge₂ at 2.0 Å", "on_the_relaxed_bare_face": "each element's outermost atom lies at a depth of 0.0 Å for Ge and 0.9 Å for Pd", "note": "The lattice lengths are the unstrained crystal's, and the bare levels the strained film's.", "bare_work_function_eV": 4.7}, "fit": "3 cells of PdGe(011) on 5 of Cu₂GeTe₃(010), with [100] along [001], in 126.0 Å² and 156 atoms; the film is strained by +2.1% and −1.2% in the plane and −0.6% along its normal", "values": {"work_of_separation_J_per_m2": 1.03, "shortest_distance_across_A": 2.35, "contact_potential_eV": 0.04}, "standard_errors": {}, "definitions": {"work_of_separation_J_per_m2": "The energy to part the interface into two relaxed slabs, with the film still strained.", "shortest_distance_across_A": "The shortest distance between an atom of the substrate and one of the film.", "contact_potential_eV": "The film's work function less the substrate's, on the bare faces that join."}, "search": ["the learned potential PET-MAD, with D3's dispersion, relaxed 32 placings, and has a work of separation of 1.12 J/m² for this one", "Cu₂GeTe₃ ends, before relaxing and in one cell of its face, in CuTe, GeTe at 2.2 Å", "PdGe ends, before relaxing and in one cell of its face, in Ge₂, Pd₂ at 0.8 Å, Pd₂ at 1.2 Å, Ge₂ at 2.0 Å"], "other_endings": [], "bonding": "shortest distance across 2.35 Å (Ge–Cu, the film's atom first); contacts within 1.17 times their covalent radii and 0.7 Å of both atoms' shortest: Ge–Cu 4.0 per nm² at 2.35–2.46 Å, Pd–Cu 4.0 per nm² at 2.70–2.95 Å, Pd–Te 4.8 per nm² at 2.74–3.08 Å, Ge–Te 1.6 per nm² at 2.84–2.98 Å", "structure": {"cell_A": [[0.0, 5.886, 0.0], [-21.399, 0.0, 0.0], [0.0, 0.0, 38.4]], "symbols": "Te Cu Ge Te Cu Te Te Cu Ge Te Cu Te Te Cu Ge Te Cu Te Te Cu Ge Te Cu Te Te Cu Ge Te Cu Te Te Cu Ge Te Cu Te Te Cu Ge Te Cu Te Te Cu Ge Te Cu Te Te Cu Ge Te Cu Te Te Cu Ge Te Cu Te Ge Ge Pd Pd Pd Pd Ge Ge Ge Ge Pd Pd Pd Pd Ge Ge Ge Ge Pd Pd Pd Pd Ge Ge Ge Ge Pd Pd Pd Pd Ge Ge Ge Ge Pd Pd Pd Pd Ge Ge Ge Ge Pd Pd Pd Pd Ge Ge Ge Ge Pd Pd Pd Pd Ge Ge Ge Ge Pd Pd Pd Pd Ge Ge Ge Ge Pd Pd Pd Pd Ge Ge Ge Ge Pd Pd Pd Pd Ge Ge Ge Ge Pd Pd Pd Pd Ge Ge Ge Ge Pd Pd Pd Pd Ge Ge", "substrate_atoms": 60, "positions_from_the_learned_potential_A": [[-14.99, 4.37, 7.54], [-17.12, 5.49, 8.22], [-14.98, 3.13, 9.79], [-17.12, 1.5, 9.84], [-17.12, 0.02, 11.92], [-14.98, 4.54, 11.99], [-17.1, 1.55, 13.98], [-14.99, 2.98, 14.05], [-17.16, 0.14, 16.18], [-14.99, 4.36, 16.23], [-15.07, 2.93, 18.46], [-12.76, 1.66, 18.22], [-10.71, 4.37, 7.54], [-12.84, 5.49, 8.22], [-10.7, 3.13, 9.79], [-12.84, 1.5, 9.84], [-12.84, 0.02, 11.92], [-10.7, 4.54, 11.99], [-12.84, 1.6, 13.93], [-10.69, 2.95, 14.01], [-12.84, 0.13, 16.07], [-10.67, 4.4, 16.15], [-10.52, 3.05, 18.33], [-8.32, 1.68, 18.31], [-6.43, 4.37, 7.54], [-8.56, 5.49, 8.22], [-6.42, 3.13, 9.79], [-8.56, 1.5, 9.84], [-8.56, 0.02, 11.92], [-6.42, 4.54, 11.99], [-8.56, 1.55, 13.97], [-6.45, 2.96, 14.0], [-8.49, 0.14, 16.16], [-6.36, 4.34, 16.16], [-6.14, 3.19, 18.48], [-4.21, 1.46, 18.39], [-2.15, 4.37, 7.54], [-4.28, 5.49, 8.22], [-2.14, 3.13, 9.79], [-4.28, 1.5, 9.84], [-4.28, 0.02, 11.92], [-2.14, 4.54, 11.99], [-4.31, 1.61, 13.89], [-2.14, 2.89, 13.92], [-4.31, 0.19, 16.05], [-2.19, 4.44, 15.95], [-2.24, 3.06, 18.03], [-0.14, 1.67, 18.33], [-19.27, 4.37, 7.54], [-0.0, 5.49, 8.22], [-19.26, 3.13, 9.79], [-0.0, 1.5, 9.84], [-21.4, 0.02, 11.92], [-19.26, 4.54, 11.99], [-21.38, 1.58, 13.93], [-19.23, 2.93, 13.98], [-0.03, 0.18, 16.12], [-19.31, 4.38, 16.1], [-19.44, 3.21, 18.36], [-17.34, 1.62, 18.4], [-14.19, 2.33, 30.86], [-10.62, 1.43, 30.86], [-12.03, 3.32, 30.01], [-8.47, 0.44, 30.01], [-9.18, 3.27, 29.76], [-12.74, 0.5, 29.76], [-14.19, 4.45, 29.12], [-10.63, 5.2, 29.12], [-12.61, 2.24, 27.9], [-9.04, 1.53, 27.9], [-10.49, 3.4, 27.12], [-14.06, 0.36, 27.12], [-7.56, 3.36, 26.81], [-11.13, 0.42, 26.81], [-12.58, 4.45, 25.98], [-9.02, 5.21, 25.98], [-10.9, 2.26, 24.92], [-14.48, 1.51, 24.91], [-8.78, 3.38, 24.09], [-12.36, 0.4, 24.1], [-12.99, 3.31, 23.76], [-9.42, 0.46, 23.81], [-10.87, 4.47, 23.01], [-14.46, 5.16, 23.02], [-9.27, 2.26, 21.84], [-12.82, 1.52, 21.85], [-14.26, 3.44, 21.09], [-10.69, 0.33, 21.22], [-11.42, 3.38, 20.85], [-7.83, 0.37, 20.68], [-9.31, 4.37, 19.97], [-12.79, 5.36, 20.03], [-7.05, 2.33, 30.86], [-3.48, 1.43, 30.86], [-4.9, 3.32, 30.01], [-1.33, 0.44, 30.01], [-2.04, 3.27, 29.76], [-5.61, 0.5, 29.76], [-7.06, 4.45, 29.12], [-3.49, 5.2, 29.12], [-5.47, 2.24, 27.9], [-1.9, 1.53, 27.9], [-3.36, 3.4, 27.12], [-6.93, 0.36, 27.12], [-0.43, 3.36, 26.81], [-3.99, 0.42, 26.81], [-5.45, 4.45, 25.98], [-1.89, 5.21, 25.98], [-3.79, 2.27, 24.89], [-7.33, 1.52, 24.91], [-1.67, 3.37, 24.05], [-5.24, 0.41, 24.08], [-5.87, 3.34, 23.73], [-2.31, 0.45, 23.76], [-3.76, 4.48, 22.93], [-7.34, 5.2, 22.9], [-2.11, 2.23, 21.77], [-5.7, 1.47, 21.8], [-7.17, 3.38, 21.08], [-3.55, 0.3, 21.04], [-4.3, 3.35, 20.8], [-0.6, 0.35, 20.71], [-2.08, 4.36, 19.96], [-5.71, 5.18, 19.83], [-21.32, 2.33, 30.86], [-17.75, 1.43, 30.86], [-19.16, 3.32, 30.01], [-15.6, 0.44, 30.01], [-16.31, 3.27, 29.76], [-19.87, 0.5, 29.76], [-21.32, 4.45, 29.12], [-17.76, 5.2, 29.12], [-19.74, 2.24, 27.9], [-16.17, 1.53, 27.9], [-17.63, 3.4, 27.12], [-21.19, 0.36, 27.12], [-14.69, 3.36, 26.81], [-18.26, 0.42, 26.81], [-19.72, 4.45, 25.98], [-16.16, 5.21, 25.98], [-18.06, 2.26, 24.91], [-0.23, 1.53, 24.9], [-15.94, 3.38, 24.14], [-19.52, 0.41, 24.14], [-20.12, 3.34, 23.75], [-16.57, 0.46, 23.73], [-18.04, 4.54, 22.94], [-0.2, 5.2, 22.92], [-16.37, 2.28, 21.88], [-19.91, 1.43, 21.83], [-21.36, 3.38, 21.14], [-17.81, 0.3, 20.92], [-18.49, 3.3, 20.88], [-14.96, 0.42, 20.93], [-16.31, 4.35, 19.97], [-19.88, 5.08, 19.84]], "relaxed_positions_A": [[-14.99, 4.37, 7.54], [-17.12, 5.49, 8.22], [-14.98, 3.13, 9.79], [-17.12, 1.5, 9.84], [-17.12, 0.02, 11.92], [-14.98, 4.54, 11.99], [-17.12, 1.55, 13.98], [-14.99, 2.95, 14.02], [-17.14, 0.18, 16.24], [-14.95, 4.32, 16.19], [-15.04, 2.97, 18.42], [-12.78, 1.64, 18.23], [-10.71, 4.37, 7.54], [-12.84, 5.49, 8.22], [-10.7, 3.13, 9.79], [-12.84, 1.5, 9.84], [-12.84, 0.02, 11.92], [-10.7, 4.54, 11.99], [-12.85, 1.57, 13.92], [-10.69, 2.93, 13.98], [-12.83, 0.1, 16.07], [-10.68, 4.35, 16.12], [-10.54, 3.04, 18.31], [-8.29, 1.72, 18.36], [-6.43, 4.37, 7.54], [-8.56, 5.49, 8.22], [-6.42, 3.13, 9.79], [-8.56, 1.5, 9.84], [-8.56, 0.02, 11.92], [-6.42, 4.54, 11.99], [-8.56, 1.54, 13.96], [-6.46, 2.94, 13.98], [-8.5, 0.15, 16.19], [-6.37, 4.32, 16.14], [-6.08, 3.26, 18.46], [-4.22, 1.45, 18.39], [-2.15, 4.37, 7.54], [-4.28, 5.49, 8.22], [-2.14, 3.13, 9.79], [-4.28, 1.5, 9.84], [-4.28, 0.02, 11.92], [-2.14, 4.54, 11.99], [-4.31, 1.6, 13.88], [-2.14, 2.87, 13.88], [-4.32, 0.18, 16.05], [-2.2, 4.4, 15.92], [-2.26, 3.09, 18.03], [-0.16, 1.65, 18.37], [-19.27, 4.37, 7.54], [-0.0, 5.49, 8.22], [-19.26, 3.13, 9.79], [-0.0, 1.5, 9.84], [-21.4, 0.02, 11.92], [-19.26, 4.54, 11.99], [-21.39, 1.57, 13.92], [-19.25, 2.94, 13.99], [-0.06, 0.18, 16.13], [-19.33, 4.39, 16.1], [-19.53, 3.27, 18.36], [-17.4, 1.75, 18.51], [-14.15, 2.35, 30.88], [-10.58, 1.45, 30.88], [-12.0, 3.34, 30.03], [-8.43, 0.46, 30.03], [-9.14, 3.28, 29.78], [-12.7, 0.52, 29.78], [-14.15, 4.47, 29.14], [-10.59, 5.21, 29.13], [-12.57, 2.25, 27.92], [-9.0, 1.55, 27.92], [-10.46, 3.42, 27.13], [-14.02, 0.38, 27.14], [-7.52, 3.37, 26.82], [-11.09, 0.43, 26.83], [-12.55, 4.47, 26.0], [-8.99, 5.23, 26.0], [-10.89, 2.26, 24.94], [-14.46, 1.54, 24.93], [-8.79, 3.4, 24.12], [-12.35, 0.4, 24.11], [-12.97, 3.32, 23.77], [-9.39, 0.49, 23.8], [-10.85, 4.49, 23.02], [-14.45, 5.16, 23.04], [-9.27, 2.3, 21.85], [-12.83, 1.53, 21.84], [-14.25, 3.46, 21.06], [-10.7, 0.36, 21.22], [-11.43, 3.38, 20.87], [-7.85, 0.39, 20.72], [-9.34, 4.4, 19.94], [-12.78, 5.33, 20.04], [-7.02, 2.35, 30.88], [-3.45, 1.45, 30.88], [-4.86, 3.34, 30.03], [-1.3, 0.46, 30.03], [-2.01, 3.28, 29.78], [-5.57, 0.52, 29.78], [-7.02, 4.47, 29.14], [-3.46, 5.21, 29.13], [-5.44, 2.25, 27.92], [-1.87, 1.55, 27.92], [-3.32, 3.42, 27.13], [-6.89, 0.38, 27.14], [-0.39, 3.37, 26.82], [-3.96, 0.43, 26.83], [-5.41, 4.47, 26.0], [-1.85, 5.23, 26.0], [-3.77, 2.26, 24.92], [-7.31, 1.56, 24.93], [-1.67, 3.4, 24.08], [-5.24, 0.41, 24.09], [-5.85, 3.34, 23.73], [-2.29, 0.49, 23.78], [-3.74, 4.51, 22.95], [-7.33, 5.19, 22.92], [-2.11, 2.26, 21.78], [-5.72, 1.49, 21.8], [-7.18, 3.4, 21.02], [-3.55, 0.33, 21.07], [-4.32, 3.35, 20.82], [-0.63, 0.37, 20.78], [-2.1, 4.4, 19.97], [-5.69, 5.22, 19.88], [-21.28, 2.35, 30.88], [-17.71, 1.45, 30.88], [-19.13, 3.34, 30.03], [-15.56, 0.46, 30.03], [-16.27, 3.28, 29.78], [-19.84, 0.52, 29.78], [-21.29, 4.47, 29.14], [-17.72, 5.21, 29.13], [-19.7, 2.25, 27.92], [-16.13, 1.55, 27.92], [-17.59, 3.42, 27.13], [-21.16, 0.38, 27.14], [-14.66, 3.37, 26.82], [-18.22, 0.43, 26.83], [-19.68, 4.47, 26.0], [-16.12, 5.23, 26.0], [-18.04, 2.26, 24.94], [-0.2, 1.56, 24.92], [-15.95, 3.4, 24.14], [-19.5, 0.41, 24.14], [-20.09, 3.33, 23.75], [-16.55, 0.49, 23.74], [-18.02, 4.55, 22.95], [-0.18, 5.19, 22.97], [-16.36, 2.32, 21.86], [-19.91, 1.46, 21.83], [-21.35, 3.4, 21.11], [-17.8, 0.35, 20.91], [-18.49, 3.34, 20.85], [-14.97, 0.44, 20.95], [-16.32, 4.39, 19.95], [-19.91, 5.15, 19.89]], "largest_force_eV_per_A": 0.032}, "run_times": ["structure search with the learned potential PET-MAD and D3 (156 atoms): 197 s on 16 vCPUs (Intel Xeon).", "r²SCAN+rVV10 relaxation of a slab in our DFT code, 3 runs (60 to 156 atoms): 97 to 1,163 s each on 16 vCPUs (AMD EPYC, Intel Xeon).", "r²SCAN+rVV10 single point of a slab in our DFT code (156 atoms): 404 s on 60 vCPUs (Intel Xeon).", "r²SCAN+rVV10 single point of a slab in our DFT code, 2 runs (60 to 96 atoms): 89 to 162 s each on 16 vCPUs (AMD EPYC)."]}